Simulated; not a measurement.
{"formula": "Co3Sn2S2", "space_group": "R-3m", "property": "the elastic constants, and the bulk, shear and Young's moduli, in a hybrid", "method": {"name": "small strains in a hybrid, starting from the crystal as relaxed in r²SCANh", "program": "dft", "run_in": "r²SCANh", "as_run": ["There are no reliable elastic constants in r²SCANh. A cell's moments in r²SCAN differ between the two k-meshes, so it can't correct for the coarse k-mesh."], "in_general": "The crystal is strained slightly along each independent direction, in the hybrid that relaxed it and its own magnetic order. Each cell's atoms are relaxed on a coarse k-mesh, and r²SCAN's change of stress on a fine one corrects for that, except in a magnetic or correlated insulator, or where a strain nearly closes r²SCAN's gap. The moduli are Hill's means at 0 K. The DFT code relaxes the crystal and each strained cell's atoms, and gives the stresses. Our own scripts combine them and fit the constants.", "caveats": ["Those differ slightly, which adds to the error of any difference between the runs, and can by itself fail a check."]}, "caution": "Some of these results are doubtful; see the notes after them.", "structure": {"cell": {"a": 5.437, "c": 13.244}, "sites": [["Co", "9d", 0.5, 0, 0.5], ["Sn", "3a", 0, 0, 0], ["Sn", "3b", 0, 0, 0.5], ["S", "6c", 0, 0, 0.2834]], "relaxed_in": "r²SCANh", "starting_structure": "a measured one from the Crystallography Open Database"}, "values": {"bulk_modulus_in_GPa": null, "shear_modulus_in_GPa": null, "Young's_modulus_in_GPa": null}, "notes_on_the_results": {"notes": ["There are no reliable elastic constants in r²SCANh. A cell's moments in r²SCAN differ between the two k-meshes, so it can't correct for the coarse k-mesh.", "A linear fit to the stresses all the same gives, in GPa, C₁₁ = 235, C₁₂ = 132, C₁₃ = 152, C₃₃ = 343, C₄₄ = 55.5, C₁₄ = −20.6 (atoms relaxed under strains of about 2%, x along a and y in the plane of a and b). Hill's mean of those gives a bulk modulus of 183 GPa and a shear modulus of 53.3 GPa. These numbers may be far off, and don't count as results."]}, "run_times": {"this_calculation": ["r²SCAN relaxation in a fixed cell for the elastic constants, 10 runs (7 atoms, 13×13×13 k-mesh, spin-polarised): from 2.2 min (4 steps) to 21 min (5 steps) on 16 vCPUs, summing to 95 min.", "r²SCANh relaxation in a fixed cell for the elastic constants, 5 runs (7 atoms, 5×5×5 k-mesh, spin-polarised): from 5.1 min (3 steps) to 20 min (5 steps) on 16 vCPUs, summing to 48 min.", "r²SCAN single point for the elastic constants, 15 runs (7 atoms, spin-polarised): from 14 s (5×5×5 k-mesh) to 50 s (6×6×6 k-mesh) on 4 vCPUs (Intel Xeon), summing to 7.0 min.", "r²SCAN single point for the elastic constants, 10 runs (7 atoms, 13×13×13 k-mesh, spin-polarised): 51 s to 2.7 min each on 16 vCPUs, summing to 15 min.", "r²SCANh single point for the elastic constants, 4 runs (7 atoms, 6×6×6 k-mesh, spin-polarised): 3.3 to 12 min each on 16 vCPUs, summing to 25 min.", "Together these used 49 vCPU-hours."]}}